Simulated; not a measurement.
{"formula": "Ba5O(PO4)3", "space_group": "P6_3/m", "property": "relaxed structure and formation energy", "method": {"name": "r²SCAN", "program": "dft", "known_error": "On oxides and halides in our tests, it missed measured formation enthalpies by 0.07 eV per atom and volumes by 1% on average. Its competing phases and elements may have used any of our builds. Put on one zero, their energies agreed within 0.13 meV per atom in nine of ten, but about one magnetic run in fifty ended in another state."}, "notes": ["A learned potential took the relaxation's first steps, and DFT finished it. No distortion of lower symmetry was looked for, except any that an order of spins or orbitals brings, so the crystal may be unstable against one.", "The hull is built from a list of measured and predicted phases of these elements, in the same method. Most of those were relaxed by a learned potential and then loosely by DFT, which in a few left the potential's cell as it was.", "A label such as Ba1 counts that element's sites, in the structure's order.", "The formation energy is relative to bcc Ba, black P (measured enthalpies usually start from red P or else from white P, which lies higher) and O₂ molecules.", "Where the moments lie on non-metals, the gap in r²SCAN can be far narrower than a hybrid functional's.", "r²SCAN can choose the wrong magnetic order, or give one to a crystal that really has none."], "caution": "Some of these results are doubtful; see the notes after them.", "values": {"formation_energy_eV_per_atom": -3.028, "energy_above_hull_meV_per_atom": 47, "cohesive_energy_eV_per_atom": 5.76, "band_gap_eV": 1.56, "gap_is_direct": false, "least_direct_gap_eV": 1.59, "density_g_per_cm3": 4.65, "volume_Å3_per_atom": 16.78, "magnetic_order": "antiferromagnetic", "kind_of_order_is_decided_in_this_method": true, "net_moment_μB_per_formula_unit": 0.0, "dimensions_of_bonding": 3, "is_polar": false, "nearest_neighbours_Å": {"P–O": 1.55, "Ba–O": 2.63}, "neighbours": {"Ba1": "9 O (3 at 2.70, 3 at 2.76 and 3 at 3.05 Å)", "Ba2": "7 O at 2.63 to 2.92 Å [distorted BaO₇ pentagonal bipyramid; 3 more O at 3.56 to 3.60 Å]", "P": "4 O at 1.55 Å", "O1": "3 Ba at 2.63 Å", "O2 and O3": "1 P at 1.55 Å and 3 Ba at 2.65 to 2.92 Å", "O4": "1 P at 1.55 Å and 3 Ba (1 at 2.73, 1 at 2.86 and 1 at 3.05 Å)"}, "shortest_distances_of_other_pairs_Å": {"Ba–Ba": 3.86}, "lowest_mixture_of_other_formulas": [{"formula": "Ba3(PO4)2", "space_group": "R-3m", "share_of_atoms": 0.929, "formation_energy_eV_per_atom": -3.151, "structure_is_from": "the Materials Project"}, {"formula": "BaO2", "space_group": "I4/mmm", "share_of_atoms": 0.071, "formation_energy_eV_per_atom": -2.087, "structure_is_from": "the Materials Project"}], "energy_above_that_mixture_meV_per_atom": 47}, "structure": {"cell": {"a": 10.25, "c": 7.747}, "sites": [["Ba", "4f", "1/3", "2/3", 0.0007], ["Ba", "6h", 0.02, 0.2662, 0.25], ["P", "6h", 0.4032, 0.367, 0.25], ["O", "2a", 0, 0, 0.25], ["O", "6h", 0.1356, 0.6564, 0.25], ["O", "6h", 0.5445, 0.1223, 0.25], ["O", "12i", 0.0832, 0.349, 0.5877]], "relaxed_in": "r²SCAN", "before_relaxation": {"source": "a calculated one from the Alexandria database", "space_group": "P6_3/m", "cell": {"a": 10.386, "c": 7.818}, "sites": [["Ba", "4f", "1/3", "2/3", 0], ["Ba", "6h", 0.0169, 0.2635, 0.25], ["P", "6h", 0.4011, 0.3669, 0.25], ["O", "2a", 0, 0, 0.25], ["O", "6h", 0.137, 0.6595, 0.25], ["O", "6h", 0.5448, 0.1199, 0.25], ["O", "12i", 0.082, 0.3479, 0.5878]]}}, "notes_on_the_results": {"notes": ["Through its 9 O, Ba1 shares faces with 2 Ba, edges with 6 Ba and 3 P, and corners with 3 P. Through its 7 O, Ba2 shares edges with 4 Ba and 1 P, and corners with 6 Ba and 4 P. Through its 4 O, P shares edges with 3 Ba, and corners with 6 Ba.", "Another structure of this formula, one from the Materials Project in space group P6_3, is level with the crystal, and has nearly the same volume.", "In rougher runs, whose k-points may differ, another magnetic order lies only 2.7 meV per magnetic atom above the one that is given, and has a gap in r²SCAN that is about 0.3 eV narrower.", "The band gap is indirect, from M to A. The least direct gap lies at A."]}, "run_times": {"relaxation_and_ground_state": ["The learned potential PET-MAD, first guess at the structure, which DFT may not use (42 atoms): 14 s on 4 vCPUs (AMD EPYC).", "r²SCAN single point, 8 runs (spin-polarised): from 10 s (42 atoms, 16 k-points, light settings) to 37 s (42 atoms, 80 k-points) on 16 vCPUs (AMD EPYC), summing to 2.6 min.", "r²SCAN single point, 3 runs (42 atoms, 12 k-points, light settings): from 14 s to 35 s (spin-polarised) on 4 vCPUs (AMD EPYC), summing to 73 s.", "r²SCAN relaxation (42 atoms, 36 k-points, spin-polarised, 7 steps): 38 s on 16 vCPUs (AMD EPYC).", "r²SCAN single point with band energies, 2 runs (42 atoms, 80 k-points, spin-polarised): 43 s (bands at 10 k-points) and 49 s (bands at 29 k-points) on 16 vCPUs (AMD EPYC).", "Together these used 82 vCPU-minutes."]}}